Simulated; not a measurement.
{"formula": "C6H24N4O8", "space_group": "P-1", "property": "orbital make-up of the electronic states", "method": {"name": "r²SCAN+rVV10, with Löwdin's projections of the states", "program": "our DFT code", "known_error": "In our tests on 61 crystals, our DFT code and VASP agreed within 0.05 eV on a centre and 1 point on a share nine times in ten, but another choice of orbitals often changes a share by 10 to 60% of itself, and typically moves a centre by 0.1 eV, or by 0.3 for an early metal's d and 0.7 for a metal's p."}, "notes": ["Our DFT code projects the states on free atoms' orbitals, made orthogonal by Löwdin's method, and our own script averages over energy, so counts and shares are approximate.", "A shell's centre is the mean energy of the middle 80% of its filled states, over all its element's atoms, and its marks are the means around their 10% and 90% points. Its count includes its share of the bonds, so a formally empty shell has one too.", "What a shell has below the lowest energy that is counted, as in the 2s bands of N, O and F, is left out, so its count can be short.", "Energies are from the valence-band top, and states are counted down to −12 eV. A shell may have gaps between its marks, so its centre is a mean and needn't be a level. Weight in a distant band can pull a mark far out, and the centre too.", "The shares of the highest filled and the lowest empty state are means over any states that are degenerate with them. Those within 0.3 eV can differ, since a flatter band nearby can outweigh that state.", "The rest of the states lies in shells that aren't named, such as most elements' outer s, or in no orbital, as between the atoms.", "The remaining notes are on the crystal's structure and ground state.", "In a crystal of molecules, the gap in r²SCAN+rVV10 was typically 35 to 45% narrower than by G₀W₀ in our tests."], "values": {"filled_shells": {"C 2p": {"electrons_per_atom": 2.5, "centre_eV": -5.76, "lower_mark_eV": -8.5, "upper_mark_eV": -2.2}, "H 1s": {"electrons_per_atom": 0.5, "centre_eV": -6.25, "lower_mark_eV": -8.8, "upper_mark_eV": -2.5}, "O 2p": {"electrons_per_atom": 4.8, "centre_eV": -4.23, "lower_mark_eV": -8.1, "upper_mark_eV": -1.5}, "N 2p": {"electrons_per_atom": 3.6, "centre_eV": -4.83, "lower_mark_eV": -9.1, "upper_mark_eV": -0.5}}, "shares_within_0.3_eV_of_the_valence_band_top_percent": {"N 2p": 75, "O 2p": 8, "C 2p": 7, "H 1s": 3, "the rest": 6}, "shares_within_0.3_eV_of_the_conduction_band_bottom_percent": {"H 1s": 45, "C 2p": 12, "N 2p": 2, "O 2p": 2, "the rest": 39}, "shares_of_the_highest_filled_state_percent": {"N 2p": 76, "O 2p": 8, "C 2p": 7, "H 1s": 3, "the rest": 6}, "shares_of_the_lowest_empty_state_percent": {"H 1s": 47, "C 2p": 13, "N 2p": 2, "O 2p": 2, "the rest": 37}}, "structure": {"cell": {"a": 6.152, "b": 6.864, "c": 8.167, "alpha": 71.64, "beta": 74.62, "gamma": 84.75}, "sites": [["C", "2i", 0.0311, 0.4756, 0.1711], ["C", "2i", 0.1803, 0.6319, 0.694], ["C", "2i", 0.1931, 0.5191, 0.2676], ["H", "2i", 0.0996, 0.7644, -0.0082], ["H", "2i", 0.1013, 0.6071, 0.356], ["H", "2i", 0.155, 0.9268, 0.6466], ["H", "2i", 0.1742, 0.1399, 0.8294], ["H", "2i", 0.2485, 0.3726, 0.3484], ["H", "2i", 0.2543, 0.5358, 0.6084], ["H", "2i", 0.2417, 0.9266, 0.3639], ["H", "2i", 0.2408, 0.1023, 0.1811], ["H", "2i", 0.308, 0.3984, -0.0035], ["H", "2i", 0.3064, 0.6441, 0.7629], ["H", "2i", 0.3662, 0.7703, 0.1588], ["H", "2i", 0.3992, 0.0179, 0.7773], ["O", "2i", 0.1287, 0.8283, 0.5878], ["O", "2i", 0.2362, 0.0214, 0.7865], ["O", "2i", 0.3179, 0.9727, 0.2359], ["O", "2i", 0.3818, 0.6313, 0.1449], ["N", "2i", 0.0381, 0.3258, 0.9369], ["N", "2i", 0.1505, 0.3426, 0.0651]], "relaxed_in": "r²SCAN+rVV10", "starting_structure": "a measured one from the Crystallography Open Database"}, "ground_state": {"method": "r²SCAN+rVV10", "program": "our DFT code", "energy_above_hull_meV_per_atom": 176, "magnetic_order": "none"}, "notes_on_the_results": {"notes": ["The remaining notes are on the crystal's structure and ground state.", "Its volume ends 7% smaller than in the measured structure from which it began. The calculation leaves out thermal and zero-point expansion."]}, "run_times": {"this_property": ["Our DFT code, r²SCAN+rVV10 single point with density of states (42 atoms, 80 k-points, 720-point k-mesh for the density of states): 57 s on 16 vCPUs (AMD EPYC)."]}}